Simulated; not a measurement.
{"formula": "BaSn", "space_group": "Cmcm", "property": "electric field gradients and quadrupole couplings", "method": {"name": "r²SCAN", "program": "dft", "known_error": "In our tests on 74 crystals, 83 quadrupole couplings of various elements lay typically 10% from the measured ones, and within 25% four times in five, though small ones can be far off."}, "notes": ["The gradients are for atoms at rest. Vzz is the tensor's principal value of largest size. A coupling is the size of eQVzz/h, for the isotope's tabulated quadrupole moment Q (Stone, IAEA, INDC(NDS)-0833, 2021).", "Spin–orbit coupling is left out, which can move the gradients at and beside Sn. In our tests it moved some heavy elements' by next to nothing, and Bi's in Bi₂Se₃ by over half."], "caution": "Some of these results are doubtful; see the notes after them.", "structure": {"cell": {"a": 5.374, "b": 12.63, "c": 4.708}, "sites": [["Ba", "4c", 0, 0.1344, 0.25], ["Sn", "4c", 0, 0.4274, 0.25]], "relaxed_in": "r²SCAN", "starting_structure": "a measured one from the Crystallography Open Database"}, "values": {"sites": {"Ba": {"Vzz_1e21_V_per_m2": 2.7, "asymmetry": 0.9, "Vzz_axis": "along b (towards a neighbouring Sn)", "isotope": "137Ba", "quadrupole_coupling_size_MHz": 15.4, "highest_NQR_line_MHz": 8.69}, "Sn": {"Vzz_1e21_V_per_m2": -19.7, "asymmetry": 0.66}}}, "ground_state": {"method": "r²SCAN", "program": "dft", "energy_above_hull_meV_per_atom": 0, "magnetic_order": "none"}, "notes_on_the_results": {"notes": ["At Sn, a coarser mesh of k-points may change the gradient by up to a quarter, or by 0.04 × 10²¹ V/m² where it is small.", "Where the asymmetry is near 1, Vzz's sign and axis say little."]}, "run_times": {"this_property": ["r²SCAN single point with electric field gradients, 2 runs (4 atoms): 5 s (2,430 k-points) and 9 s (6,120 k-points) on 16 vCPUs (AMD EPYC)."]}}